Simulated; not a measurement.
{"formula": "Tl3Sr2PaO6", "space_group": "C2/m", "property": "spin–orbit splittings at the band edges", "method": {"name": "r²SCAN with spin–orbit coupling", "program": "dft", "known_error": "In our tests on 11 semiconductors with no atom heavier than tellurium, r²SCAN's split-off energies were typically 5% under the measured ones (in Carrier and Wei, arXiv:cond-mat/0403409), while its gaps are usually too narrow, and its spin splittings have had only one test against measurement (Sakano et al., arXiv:1205.3005)."}, "notes": ["The bands, and so the gap, were made self-consistent with spin–orbit coupling, with no atom moved.", "The crystal has an inversion, which with time reversal keeps every level twofold, so no band's spins are split.", "Coordinates of k are in the reciprocal axes of the conventional cell.", "The remaining notes are on the crystal's structure and ground state.", "Few compounds of Pa have been made, so a missing competing phase is likelier than usual.", "Where empty 5f levels set the gap, that in r²SCAN can be far narrower than a hybrid functional's, and we haven't tested it against measurement.", "With spin–orbit coupling a gap in r²SCAN is usually too narrow, so it needn't be nearer the real one than the gap without."], "values": {"r²SCAN_gap_without_the_coupling_eV": 2.34, "r²SCAN_gap_with_the_coupling_eV": 2.12, "valence_top_at": "near k = (0.22, 0, −0.12)", "conduction_bottom_at": "zone-boundary point k = (0, 1, 0.5)", "valence_spin_splitting_meV": 0, "valence_spin_splitting_coefficient_α_eV_Å": 0, "conduction_spin_splitting_meV": 0, "conduction_spin_splitting_coefficient_α_eV_Å": 0}, "structure": {"cell": {"a": 6.384, "b": 11.02, "c": 6.692, "beta": 107.97}, "sites": [["Tl", "2a", 0, 0, 0], ["Tl", "4g", 0, 0.3371, 0], ["Sr", "4h", 0, 0.1671, 0.5], ["Pa", "2d", 0, 0.5, 0.5], ["O", "4i", 0.2724, 0, 0.6986], ["O", "8j", 0.206, 0.3554, 0.676]], "relaxed_in": "r²SCAN", "starting_structure": "a calculated one from the Alexandria database"}, "ground_state": {"method": "r²SCAN", "program": "dft", "energy_above_hull_meV_per_atom": 58, "magnetic_order": "none"}, "notes_on_the_results": {"notes": ["Without the coupling, neither edge is a threefold level that lies clear of the other bands, so no split-off energy is given."]}, "run_times": {"this_property": ["r²SCAN+SOC single point with band energies (12 atoms, 36 k-points, with a search for the band edges over many further k-points): 20 s on 16 vCPUs (Intel Xeon)."]}}